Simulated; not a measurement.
{"formula": "Ca4Ta2O9", "space_group": "P2_1/c", "property": "point defect", "of": {"defect": "Li on Ca's site", "site": ["Ca", "4e", 0.3773, 0.0183, 0.0715]}, "method": {"name": "DD-RSH-CAM supercell at one k-point, with the atoms held where r²SCAN left them after a search in PBEsol, and corrected for its size", "program": "VASP 6.6.1, with our DFT code for the band gap and the permittivities, and pydefect 0.10.1 for the correction", "known_error": "Four deep acceptors' levels were 0.4 to 1.2 eV deeper than measured."}, "notes": ["This Li has no valence electron left to give once the defect's charge is −1, so at +1 the further holes are on the host's atoms. Only the nearest neighbours are listed, so longer bonds may be left out.", "The remaining notes are on the crystal's structure and ground state.", "In a wide-gap oxide of Ti, V, Nb, Ta, Mo or W, the gap in r²SCAN is typically 0 to 15% below the measured edge of absorption, by our tests."], "caution": "Some of these results are doubtful; see the notes after them.", "structure": {"cell": {"a": 9.807, "b": 5.519, "c": 17.046, "beta": 124.04}, "sites": [["Ca", "2a", 0, 0, 0], ["Ca", "2d", 0.5, 0, 0.5], ["Ca", "4e", 0.0463, 0.0196, 0.395], ["Ca", "4e", 0.2855, 0.5033, 0.7709], ["Ca", "4e", 0.3773, 0.0183, 0.0715], ["Ta", "4e", 0.174, 0.5079, 0.3358], ["Ta", "4e", 0.3322, 0.5105, 0.1641], ["O", "4e", 0.0458, 0.699, 0.7498], ["O", "4e", 0.1226, 0.6154, 0.4238], ["O", "4e", 0.172, 0.1702, 0.5533], ["O", "4e", 0.1979, 0.7039, 0.6293], ["O", "4e", 0.2236, 0.0923, 0.735], ["O", "4e", 0.2638, 0.2103, 0.4038], ["O", "4e", 0.378, 0.6783, 0.3987], ["O", "4e", 0.4434, 0.6183, 0.1069], ["O", "4e", 0.48, 0.2089, 0.2176]], "relaxed_in": "r²SCAN", "starting_structure": "a calculated one from the Materials Project"}, "values": {"host_band_gap_eV": 7.04, "stable_charges": [1, 0, -1], "transition_levels": [{"charges": "+1/0", "above_valence_band_eV": 1.95, "below_conduction_band_eV": 5.09}, {"charges": "0/-1", "above_valence_band_eV": 2.08, "below_conduction_band_eV": 4.97}]}, "ground_state": {"method": "r²SCAN", "program": "our DFT code", "energy_above_hull_meV_per_atom": 0, "magnetic_order": "none"}, "notes_on_the_results": {"notes": ["Charges from +3 to −1 were calculated, in a supercell of 120 atoms whose images lie 11.0 Å apart. There, at one mean-value k-point, away from Γ, VASP relaxed 18 defect structures with PBEsol, and then, with r²SCAN, the best at each charge that the defect held. A relaxation stops, often at its first step in the second functional, once it is predicted to gain under 4 meV more in the first or 8 meV in the second, and that gain is counted. One that runs out of steps may have up to 50 meV left. The size correction (after Kumagai and Oba) uses a static permittivity of 19 to 36 by axis. Of three sites it is on the one that is lowest at a charge of −1, by 0.19 and 0.52 eV in PBEsol. Its other charges were started only there, and on another site its levels may differ. Of the five sites that Ca has, only three were calculated.", "VASP then ran DD-RSH-CAM on four of the defect's structures and on the perfect cell, with the atoms held. Those are the states that were stable in r²SCAN or might become so, and the hybrid hasn't tested any other charge. The valence-band top is the perfect cell's highest level, moved by r²SCAN's step from its k-point to the true top, and the gap of 7.0 eV is DD-RSH-CAM's by our DFT code. These values leave out spin–orbit coupling, which narrows the ground state's gap by 0.05 eV. DD-RSH-CAM's share of exact exchange falls from 100% at short range to 25% at long range, which is the inverse of the crystal's electronic permittivity, and is half way between at 0.3 Å. Where a band edge is made of d levels whose shell isn't full, DD-RSH-CAM's gap can be far too wide: by 1 to 3 eV in the monoxides from MnO to NiO (Liu et al., 2020, J. Phys.: Condens. Matter 32, 015502). In our tests it is 0.7 eV too wide in TiO₂, whose shell is empty, and in LiCoO₂, whose cobalt has no moment, it is 6.5 eV where HSE06 gives 4.2.", "As the Fermi level rises through the gap, the defect's charge goes from +1 to 0, then −1. (+1/0) lies 1.95 eV above the valence-band top and 5.09 eV below the conduction-band bottom. (0/−1) lies 2.08 eV above the valence-band top and 4.97 eV below the conduction-band bottom.", "Counting from the valence-band top, the study from r²SCAN's energies, in HSE06's gap of 5.6 eV, has (+1/0) unsettled at 0.48 eV; (0/−1) at 1.26 eV. That puts (0/−1) 4.32 eV below HSE06's conduction-band bottom. That study's energy at a charge of 0 isn't plain r²SCAN's, whose self-interaction tends to spread a carrier. The trapped hole's energy is taken from its orbital, as calculated in the same structure without that carrier.", "At a charge of −1, it has 3 O at 1.93 to 2.00 Å, where Ca had 6 O at 2.28 to 2.74 Å (of which 3 O are now 3.25 to 3.55 Å away), and lies 1.0 Å off the site. At a charge of 0, with one unpaired electron and 72% of the atoms' spin on one O, it has 3 O at 1.89 to 1.97 Å, where Ca had 6 O at 2.28 to 2.74 Å (of which 3 O are now 3.34 to 3.45 Å away), and lies 0.9 Å off the site. At a charge of +1, it has 3 O at 1.90 to 2.00 Å, where Ca had 6 O at 2.28 to 2.74 Å (of which 3 O are now 2.95 to 3.51 Å away), and lies 0.7 Å off the site, and one O atom has moved 1.7 Å off its site, and two O have formed a bond of 1.51 Å.", "At a charge of +1, DD-RSH-CAM leaves a force of 1.1 eV/Å, net of any in the perfect cell, on an atom, so that state might gain up to some tenths of an eV by relaxing. With self-interaction taken out, the study in r²SCAN traps a hole 1.26 eV from the valence-band top, at a charge of 0. Methods can differ by half an eV or more on such a carrier, even on one structure.", "The charge 0 is stable by only 0.07 eV, which is within this method's error, so it may not be stable at all. In the study in r²SCAN, the last hole at a charge of +1 is bound hardly more deeply, if at all, than one that traps itself in the perfect crystal, which gains 1.06 eV with its self-interaction avoided. So it may belong or pass to the host, and that charge may not be stable."]}, "run_times": {"this_property": ["Our DFT code, r²SCAN DFPT permittivity and Born charges with their ground state (60 atoms, 16 k-points, further k-points of its own for the field's response): 60 s on 16 vCPUs (AMD EPYC).", "Our DFT code, RPA@r²SCAN dielectric matrix at one q-point with its ground state (60 atoms, 2 k-points, 3,189 empty bands, 100 eV screening cutoff): 7.4 min on 16 vCPUs (AMD EPYC).", "Our DFT code, DD-RSH-CAM single point (60 atoms, 8 k-points): 5.0 min on 32 vCPUs (AMD EPYC).", "Our DFT code, DD-RSH-CAM's screened stand-in single point with band energies (60 atoms, 8 k-points, bands at 3 k-points): 7.3 min on 32 vCPUs (AMD EPYC).", "Our DFT code, r²SCAN single point (60 atoms, 16 k-points): 13 s on 16 vCPUs (AMD EPYC).", "Our DFT code, HSE06 single point with band energies (60 atoms, 8 k-points, bands at 3 k-points): 5.3 min on 32 vCPUs (AMD EPYC).", "Our DFT code, r²SCAN single point with band energies (60 atoms, 30 k-points, bands at 4 k-points): 22 s on 16 vCPUs (AMD EPYC).", "Our DFT code, r²SCAN DFPT Γ-point phonons, permittivity and Born charges with their ground state (60 atoms, 16 k-points, further k-points of its own for the field's response): 6.3 min on 16 vCPUs (AMD EPYC).", "pydefect, finite-size charge corrections, 30 runs: 2 to 5 s each on 4 vCPUs, summing to 77 s.", "Its runs, timed or not, include those on the perfect crystal, and the semilocal search for the defect's structures."]}}